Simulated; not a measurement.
{"property": "formation energy and charge levels of a defect in a 2D semiconductor or insulator", "host": "monolayer WTe₂ (2H)", "formula": "WTe2", "defect": "Ge on a site of Te", "symbol": "Ge_Te", "series": ["Atoms on a site of Te, in monolayer WTe₂, with what is put in changing", "Monolayers with Ge on the site of an anion, with the host changing"], "method": "Plane-wave PAW DFT in our DFT code, on a free-standing monolayer that repeats only in its plane, with no symmetry and no vibrations. r²SCAN+rVV10 made 72 rough relaxations in a cell of 36 sites at one k-point, from different sites, remade bonds, random moves and net spins, and from the lowest neutral shapes among 120 relaxations in a learned potential. The search had no starts from the learned potential PET-MAD. In 3,051 other cases its starts gave a neutral form over 0.1 eV (4% of a typical gap) below the other first starts' in 1.0%, and such a form of another defect in 2.4%. That test covered only neutral states. r²SCAN+rVV10 relaxed the lowest few at each charge in the main cell of 108 sites at Γ, and HSE06, which has no dispersion here, relaxed the lowest few of those, and each charge's shape at the next. r²SCAN+rVV10 also tried HSE06's lowest. rev-vdW-DF2 relaxed only r²SCAN+rVV10's lowest, or failing that HSE06's. Each of these three functionals has its own lattice, which is held. Forces were brought under 0.025 eV/Å. The charges from −2 to +2 were tried. The screened hybrid is a single point on HSE06's structure. It is r²SCAN with a share of exact exchange that follows the sheet's calculated screening, from 5% at short range to 100% at long range. Spin–orbit coupling is only in the values that name it, which are single points with any moment along the normal. Each listed charge's lowest state in the main cell was tested by our DFT code's search for lower electronic states. A charged cell is corrected to a lone defect by our own form of the dielectric-slab correction (after Komsa and others, Phys. Rev. X 4, 031044), with r²SCAN+rVV10's static polarisabilities and the far atoms' potentials.", "lab_check_and_known_error": "This kind missed its lab check for levels, sites and ionisation energies, and passed it for the type of doping. The levels were measured by tunnelling in Mo and W dichalcogenides on substrates, while these sheets are free, and are themselves uncertain by 0.1 to 0.35 eV. With spin–orbit shifts added, HSE06's one-electron levels missed 21 measured depths by 0.30 eV on average (14% of the gap, against a mark of 10%), mostly by being shallower, and ordered 87% of clearly different pairs rightly. Its charge transition levels missed 12 by 0.29 eV (15%), the screened hybrid's by 0.27 (14%), and both ordered only 55% rightly. HSE06 had the measured type of doping in 24 of 26 cases, and the site, shape or spin in 10 of 14, some of them measured on thicker crystals, and two hosts' ionisation energies missed by 3% on average. Before doubtful measurements were set aside those were 25 of 29, 10 of 15 and, for three hosts, 6%. No formation energy was checked against a measurement. In r²SCAN+rVV10, and mostly in Mo and W dichalcogenides, a cell about twice as large moved formation energies and levels by 0.02 eV on average (under 1% of the mean energy or gap), though a shallow carrier's can move by 0.2. In that functional VASP repeated 49 formation energies to 0.02 eV on average (0.7% of their mean size), and 99 levels to under 0.01 eV (0.3% of the gap). In 59 cases from across this kind, a search with three times the starts found an HSE06 state that was over 0.1 eV lower (4% of a typical gap) at 10 of 195 charges, by up to 0.85 eV, though at none in a Mo or W dichalcogenide.", "definitions": "A defect counts as named while its guests stay near their sites and no other atom leaves its own by most of a bond. Other defects of the same atoms, such as swaps, weren't searched in full. Charge transition levels are thermodynamic, between the lowest shapes and spins found at each charge, and include the weakly screened energy of charging a sheet in vacuum. Of the band gaps, only the screened hybrid's and G₀W₀'s have that energy too, so a level just beyond another method's edge (a negative depth) can be inside a free sheet's gap. The screened hybrid's depths can be a few tenths of an eV too large, as its gap is mostly wider than G₀W₀'s and lacks spin–orbit coupling. A substrate or a dielectric would narrow the gap, and make donors and acceptors shallower. A carrier spreads over the cell if its mean weight on the outer half of the atoms is over 60% of that on all. A charge that is only such a carrier isn't counted, and a method that doesn't hold a charge has no value for its levels. A defect that is positive at mid-gap acts as a donor, and one that is negative as an acceptor, while a neutral one may still be a deep trap. There two charges are given where a level lies within 0.1 eV, and a neutral defect's spread carrier counts as given up. The screening length is 2π times the in-plane polarisability. One-electron levels are Kohn–Sham eigenvalues above that method's valence band, aligned by the far atoms with no charge correction. They're among the ten bands on either side of the last filled one, less those that spread over the cell. Without spin or spin–orbit coupling each holds two electrons. HSE06's solid reservoirs have r²SCAN+rVV10's cells, which are scaled to its own minimum unless they hold layers, chains or molecules. In a limit that is rich in one of the host's elements, the monolayer sets the other's, and no further compound is considered. A method in which the monolayer is unstable against its elements has no such limits. Heights count from the bent sheet, and nearest atoms are in Å from the defect's middle, with z along the normal. Moments are Hirshfeld's. A small v is a vacancy.", "notes": ["This semiconducting 2H form of WTe₂ is metastable. In r²SCAN+rVV10 the 1T′ monolayer is 0.12 eV lower for each formula unit.", "At the charge +2, r²SCAN+rVV10 didn't hold a further hole at the defect.", "At the charge +1, r²SCAN+rVV10 didn't hold a further hole at the defect."], "host_values": {"lattice_constants_Å": {"HSE06": [3.52], "r²SCAN+rVV10": [3.538], "rev-vdW-DF2": [3.541]}, "bonds_in_HSE06_Å": {"W–Te": [2.71]}, "band_gap_eV": {"HSE06": 1.53, "screened hybrid": 1.9, "r²SCAN+rVV10": 1.18, "rev-vdW-DF2": 1.1, "r²SCAN+rVV10 with spin–orbit coupling": 0.86, "G₀W₀ from r²SCAN, on HSE06's structure": 1.71}, "valence_band_from_the_vacuum_eV": {"HSE06": -5.0, "screened hybrid": -5.2, "r²SCAN+rVV10": -4.88, "rev-vdW-DF2": -4.9, "r²SCAN+rVV10 with spin–orbit coupling": -4.59}, "static_screening_length_in_r²SCAN+rVV10_Å": 61.4, "carriers_trapped_by_the_perfect_sheet": {"about": "In the same cells and methods, the sheet with no defect was searched for a pair of holes or of electrons that traps itself, from joined atoms and broken bonds, and in HSE06 for a single carrier, from a few distortions. A positive depth means that they are lower trapped than in the band, and a negative one that the state is metastable. No barrier to trapping was calculated, and none of this was checked against a measurement.", "states": [{"carriers": "an electron", "structure_in_HSE06": "No bond is made or broken. The largest moment is 0.49 μB, on W.", "transition": "(0/-1)", "below_the_conduction_band_eV": {"HSE06": -0.28, "screened hybrid": -0.08}}]}, "formation_energy_eV_per_formula_unit": {"HSE06": -0.39, "r²SCAN+rVV10": 0.01, "rev-vdW-DF2": 0.06}}, "formation_energy_when_neutral_eV": {"from diamond-structure Ge and solid Te (P3_121)": {"HSE06": 1.6, "r²SCAN+rVV10": 1.58, "rev-vdW-DF2": 1.41}, "on the two limits": "They are lower bounds, since a guest's own compounds with the host's elements may form first, which can raise them by several eV.", "W-rich, with Ge from diamond-structure Ge": {"HSE06": 1.4}, "Te-rich, with Ge from diamond-structure Ge": {"HSE06": 1.6}}, "charge_with_the_Fermi_level_at_mid_gap": {"HSE06": "0", "screened hybrid": "0", "r²SCAN+rVV10": "0", "rev-vdW-DF2": "0"}, "charges_stable_within_the_gap": {"HSE06": [0, -1], "screened hybrid": [0, -1]}, "charge_transition_levels": [{"transition": "(0/-1)", "from_the_vacuum_eV": {"HSE06": -3.67, "screened hybrid": -3.77, "r²SCAN+rVV10": -3.78, "rev-vdW-DF2": -3.79, "r²SCAN+rVV10 with spin–orbit coupling": -3.71}, "above_the_valence_band_eV": {"HSE06": 1.32, "screened hybrid": 1.43, "r²SCAN+rVV10": 1.09, "rev-vdW-DF2": 1.11, "r²SCAN+rVV10 with spin–orbit coupling": 0.88}, "below_the_conduction_band_eV": {"HSE06": 0.2, "screened hybrid": 0.47, "r²SCAN+rVV10": 0.08, "rev-vdW-DF2": -0.01, "r²SCAN+rVV10 with spin–orbit coupling": -0.02}}, {"transition": "(-1/-2)", "from_the_vacuum_eV": {"HSE06": -3.17, "screened hybrid": -3.18, "r²SCAN+rVV10": -3.22, "rev-vdW-DF2": -3.39, "r²SCAN+rVV10 with spin–orbit coupling": -3.21}, "above_the_valence_band_eV": {"HSE06": 1.83, "screened hybrid": 2.02, "r²SCAN+rVV10": 1.66, "rev-vdW-DF2": 1.51, "r²SCAN+rVV10 with spin–orbit coupling": 1.37}, "below_the_conduction_band_eV": {"HSE06": -0.31, "screened hybrid": -0.12, "r²SCAN+rVV10": -0.48, "rev-vdW-DF2": -0.41, "r²SCAN+rVV10 with spin–orbit coupling": -0.52}, "notes_on_the_results": {"caution": ["In HSE06 and the screened hybrid the perfect sheet's own level for trapped electrons is deeper than this one or within 0.2 eV of it, so in this step the defect holds them little better, if at all."]}}], "agreement_of_the_methods": "HSE06, r²SCAN+rVV10 and rev-vdW-DF2 agree on the sign of the formation energy from the elements, and span 0.19 eV, or 12% of the largest. HSE06, screened hybrid, r²SCAN+rVV10 and rev-vdW-DF2 agree on its charge at mid-gap. From the vacuum, the 4 functionals' (0/-1) levels span 0.12 eV, or 8% of HSE06's gap. From the vacuum, the 4 functionals' (-1/-2) levels span 0.22 eV, or 14% of HSE06's gap.", "states": [{"charge": 0, "method": "HSE06", "net_spin_μB": 0, "structure": "One Ge lies 0.77 Å inwards from a site of Te, with 3 W at 2.53 Å and 1 Te at 2.67 Å.", "Bader_charges_e": ["Ge -0.02"], "one_electron_levels_in_the_gap_eV": {"HSE06": [], "r²SCAN+rVV10 with spin–orbit coupling": []}, "nearest_atoms": ["Ge 0.00 0.00 1.00", "W 0.00 -2.29 -0.07", "W -1.98 1.15 -0.07", "W 1.98 1.15 -0.07", "Te 0.00 0.00 -1.67", "Te 1.75 3.04 1.82", "Te -1.75 3.04 1.82", "Te 3.50 0.00 1.82", "Te -3.50 0.00 1.82", "Te 1.76 -3.03 1.82", "Te -1.76 -3.03 1.82", "W 0.00 3.91 -0.05", "W 3.39 -1.95 -0.04", "W -3.39 -1.95 -0.04"]}, {"charge": -1, "method": "HSE06", "net_spin_μB": 1, "structure": "One Ge lies 0.35 Å inwards from a site of Te, with 3 W at 2.55 Å.", "largest_moments_μB": ["Ge 0.51", "W 0.07", "W 0.07", "W 0.07"], "Bader_charges_e": ["Ge -0.17"], "one_electron_levels_in_the_gap_eV": {"HSE06": ["0.22: up, filled, 40% on Ge, 37% on W, 23% on Te", "1.50: down, empty, 38% on W, 37% on Ge, 25% on Te"], "r²SCAN+rVV10 with spin–orbit coupling": ["0.04: filled"]}, "charge_correction_eV": 0.67, "nearest_atoms": ["Ge 0.00 0.00 1.41", "W 0.00 -2.08 -0.07", "W -1.80 1.04 -0.07", "W 1.80 1.04 -0.07", "Te 0.00 0.00 -1.83", "Te -1.74 -3.01 1.77", "Te -1.74 3.01 1.77", "Te 1.74 -3.01 1.77", "Te 3.48 0.00 1.77", "Te -3.48 0.00 1.77", "Te 1.74 3.01 1.77"], "next_states_found": [{"higher_by_eV": {"HSE06": 0.29}, "net_spin_μB": 1, "structure": "One Ge lies 0.79 Å inwards and 0.06 Å sideways from a site of Te, with 3 W at 2.54 Å and 1 Te at 2.64 Å."}]}, {"charge": -2, "method": "HSE06", "net_spin_μB": 0, "structure": "One Ge lies 0.06 Å inwards from a site of Te, with 3 W at 2.63 Å.", "Bader_charges_e": ["Ge -0.22"], "one_electron_levels_in_the_gap_eV": {"HSE06": ["0.32 (×2): filled, 60% on W, 29% on Te, 11% on Ge", "0.50: filled, 41% on Ge, 38% on W, 20% on Te"], "r²SCAN+rVV10 with spin–orbit coupling": ["0.01 (×2): filled", "0.19 (×2): filled", "0.26 (×2): filled"]}, "charge_correction_eV": 2.73, "nearest_atoms": ["Ge 0.00 0.00 1.69", "W -1.68 0.96 -0.09", "W 1.67 0.98 -0.09", "W 0.01 -1.94 -0.09", "Te -1.73 2.97 1.73", "Te 3.44 0.01 1.73", "Te -1.71 -2.98 1.73", "Te 1.73 2.98 1.74", "Te -3.44 0.01 1.74", "Te 1.71 -2.99 1.74", "Te 0.00 0.00 -1.97"]}], "lowest_neutral_shapes_of_the_search": [{"method": "r²SCAN+rVV10, roughly, in the small cell", "above_the_lowest_eV": 0.0, "net_spin_μB": 0, "structure": "One Ge lies 0.76 Å inwards from a site of Te, with 3 W at 2.52 Å and 1 Te at 2.68 Å."}, {"method": "r²SCAN+rVV10, roughly, in the small cell", "above_the_lowest_eV": 1.98, "net_spin_μB": 0, "structure": "One W lies 0.05 Å from the sheet's middle plane, in a hollow, with 2 W at 2.63 Å and 6 Te at 2.69 (×4), 2.89 and 2.91 Å. One Ge lies 0.52 Å inwards from a site of Te, with 2 W at 2.60 Å and 1 Te at 2.70 Å. A site of W is empty, and around it Te–Te is 3.55 (×2), 3.59 (×2), 3.73 and 3.86 Å, against 3.54 and 3.60 Å in the perfect sheet. Those two sites are 2.72 Å apart. Of the host's atoms, these have drawn together: W–W from 3.54 to 3.16 Å (×2)."}], "run_times": ["r²SCAN+rVV10 single point in our DFT code (36 atoms): 15 s on 4 vCPUs (AMD EPYC).", "r²SCAN+rVV10 rough relaxations of the search, up to eight in turn, in our DFT code, 17 runs (36 atoms): 55 to 1,121 s each on 4 vCPUs (AMD EPYC 9755).", "relaxations with a learned potential, and not DFT (36 atoms): 8 s on one shared H100.", "r²SCAN+rVV10 single point in our DFT code, 5 runs (108 atoms): 45 to 198 s each on 16 vCPUs (AMD EPYC, AMD EPYC 9755).", "r²SCAN+rVV10 relaxation in our DFT code, 7 runs (108 atoms): 149 to 927 s each on 16 vCPUs (AMD EPYC 9755).", "HSE06 single point in our DFT code (108 atoms): 13 s on one H100.", "HSE06 relaxation in our DFT code, 8 runs (108 atoms): 13 to 36 s each on one H100.", "HSE06 search for a lower electronic state in our DFT code, 3 runs (108 atoms): 41 to 58 s each on one H100.", "r²SCAN+rVV10 search for a lower electronic state in our DFT code, 3 runs (108 atoms): 583 to 1,510 s each on 16 vCPUs (AMD EPYC 9755).", "screened hybrid single point in our DFT code (108 atoms): 33 s on one H200.", "screened hybrid single point with a search for a lower electronic state in our DFT code, 3 runs (108 atoms): 49 to 115 s each on one H100.", "rev-vdW-DF2 single point in our DFT code (108 atoms): 26 s on 16 vCPUs (AMD EPYC).", "rev-vdW-DF2 relaxation with a search for a lower electronic state in our DFT code, 3 runs (108 atoms): 146 to 397 s each on 16 vCPUs (AMD EPYC 9755).", "r²SCAN+rVV10 spin–orbit single point in our DFT code (108 atoms): 17 s on one H200.", "r²SCAN+rVV10 spin–orbit single point with a search for a lower electronic state in our DFT code, 3 runs (108 atoms): 21 to 41 s each on one H100."]}